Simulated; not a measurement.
{"material": "amorphous As₁₉Si₁₈Sb₅Se₅₈", "nominal_atomic_percent": {"As": 19.0, "Sb": 5.0, "Se": 58.0, "Si": 18.0}, "how_its_cells_were_made": "A learned potential (a NEP) cooled 6 melts of about 100 atoms (starting temperature 1200 K) at 0.7 K/ps, under 0.3 GPa, and another, PET-MAD, annealed them. VASP, in r²SCAN+rVV10 without spin, then relaxed each glass's atoms and volume at 0 K. The melts were cooled under a load, which was chosen to bring six trial glasses near their measured densities. So fast a quench leaves more disorder than a real glass has, and the composition may really crystallise or unmix.", "cells": 6, "density": {"method": "The volume that VASP's r²SCAN+rVV10 gave after the learned potential's quench.", "known_error": "It was about 4% under the measured density in 32 chalcogenide glasses and films.", "g_per_cm3": 3.91}, "thermal_conductivity": {"method": "Calculated by the harmonic theory of Allen and Feldman, in r²SCAN+rVV10 without spin, by our plane-wave PAW DFT code. That relaxed each cell's atoms again at its volume, to 0.003 eV/Å, and found its force constants by perturbation theory, at 300 eV and Γ. They were interpolated to 4×4×4 wavevectors, with the long-ranged forces of the Born charges. Those forces are left out in cell 5, where the filled and empty levels at that k-point, which may be a defect's, lie within 0.5 eV, and the levels there are smeared by 0.05 eV. A mode's diffusivity sums its couplings to the others by the heat flux, and we gave that sum's delta function a Gaussian's standard deviation of 0.44 to 0.46 meV, which is four spacings of the lower half of the modes. The modes have Bose–Einstein statistics, and the structure is frozen at every temperature. Anharmonicity, the long free paths of sound waves, any electrons' heat and a film's interfaces are left out.", "known_error": "It usually reads low, and it failed its check on changes. For about 35 chalcogenide glasses and films at room temperature, it gave a median of about 0.75 of the measured value, and 0.6 to 1.15 for eight in ten. Most bulk selenides read about 0.7, as did Ge₂Sb₂Te₅, the best-measured film, while one laboratory's films and two Te-rich glasses mostly read high. It followed the changes among bulk Ge–Ga–Se glasses, but among like tellurides it did worse than assuming none. Other temperatures are unchecked, and many such glasses soften or crystallise below 600 K.", "numerical_tests": "In tests on about ten chalcogenide cells, another k-point moved the value at 300 K by up to 4%, and the recommended 500 eV by about 1% at most. Leaving out the Born charges' forces lowered it by 2 to 6%. VASP's force constants, with our own sum, gave 7% more in one cell. Twice the atoms moved GeSe₂'s by −1 ± 3%.", "cautions": ["Some of these results are doubtful; see the notes after them."], "at_300_k_w_per_m_k": 0.137, "its_standard_error_over_the_cells": 0.002, "by_cell_at_300_k_w_per_m_k": {"1": 0.13, "2": 0.131, "3": 0.145, "4": 0.137, "5": 0.139, "6": 0.139}, "thermal_diffusivity_at_300_k_mm2_per_s": 0.109, "by_temperature_w_per_m_k": {"100 K": 0.121, "150 K": 0.129, "200 K": 0.133, "250 K": 0.135, "300 K": 0.137, "400 K": 0.139, "500 K": 0.139, "600 K": 0.14}, "notes_on_the_results": {"cautions": ["In cell 3, some interpolated modes away from Γ are imaginary, and are left out."]}}, "minimum_thermal_conductivity": {"method": "Cahill and Pohl's formula, for comparison, with the speeds of sound from Voigt's averages of VASP's r²SCAN+rVV10 elastic constants. For those a learned potential proposed how the ions follow a strain.", "known_error": "It reads high. For about 35 chalcogenides, the value at 300 K was a median 1.3 times the measured one, and 1.1 to 2.1 for eight in ten. Such cells' Young's moduli average about 14% under the measured ones, so the speeds are probably a little low.", "longitudinal_and_transverse_speeds_km_per_s": [2.19, 1.16], "at_300_k_w_per_m_k": 0.26, "at_high_temperature_w_per_m_k": 0.26}, "thermodynamics": {"method": "Our harmonic sums over the same r²SCAN+rVV10 modes of our DFT code, at constant volume.", "known_error": "They weren't checked against measurements. They leave out anharmonicity, expansion, the glass transition and the configurational entropy.", "heat_capacity_j_per_g_k": {"100 K": 0.219, "150 K": 0.267, "200 K": 0.294, "250 K": 0.311, "300 K": 0.321, "400 K": 0.333, "500 K": 0.339, "600 K": 0.342}, "vibrational_entropy_at_300_k_j_per_k_and_mole_of_atoms": 38.0, "zero_point_energy_mev_per_atom": 33.4}, "vibrations": {"method": "Our sums over the same harmonic r²SCAN+rVV10 modes and Allen–Feldman diffusivities of our DFT code, with the cells pooled. A participation ratio is 1 where all atoms share a mode's energy equally.", "known_error": "They weren't checked against measurements. In four cells of various glasses, VASP's wavenumbers agreed within about 5 cm⁻¹ (root mean square). So small a cell describes the lowest band poorly, and overstates a localised mode's participation ratio.", "columns": ["per cent of the modes", "their mean diffusivity in mm²/s", "per cent of the conductivity at 300 K", "their mean participation ratio at Γ", "per cent of the infrared intensity at Γ, by the Born charges of cells 1, 2, 3, 4 and 6"], "by_wavenumber_per_cm": {"0 to 50": [15.0, 0.302, 45.1, 0.41, 0.7], "50 to 100": [21.9, 0.152, 32.9, 0.4, 2.5], "100 to 150": [16.6, 0.076, 12.2, 0.31, 2.4], "150 to 200": [7.4, 0.022, 1.5, 0.11, 6.2], "200 to 250": [16.3, 0.024, 3.5, 0.12, 12.2], "250 to 300": [5.0, 0.006, 0.3, 0.05, 3.1], "300 to 350": [1.8, 0.003, 0.0, 0.03, 2.5], "350 to 400": [3.6, 0.034, 0.9, 0.06, 27.1], "400 to 450": [7.5, 0.048, 2.6, 0.07, 32.1], "450 to 500": [4.6, 0.028, 0.9, 0.07, 9.9], "500 to 550": [0.4, 0.011, 0.0, 0.04, 1.2]}}, "dielectric_response": {"method": "Perturbation theory in r²SCAN+rVV10 by our DFT code, on one shifted k-point, with the ions' part from the harmonic modes at Γ. One soft mode can dominate that part in a cell, so these are medians over cells 1, 2, 3, 4 and 6.", "known_error": "These weren't checked against measurements, and defect levels in a quenched cell's gap can inflate them. In 99 chalcogenide cells the electronic constant was a median 6% above that of a method in VASP, and the static one 9%.", "electronic_dielectric_constant": 6.07, "static_dielectric_constant": 8.88, "mean_born_charges_e": {"As": 0.91, "Sb": 2.28, "Se": -1.2, "Si": 2.32}}, "run_times": ["r²SCAN+rVV10 relaxation, perturbation theory with a field and Allen–Feldman sums in our DFT code, 5 runs (100 atoms): 902 to 1,128 s each on 16 vCPUs (AMD EPYC).", "r²SCAN+rVV10 relaxation, perturbation theory and Allen–Feldman sums in our DFT code (100 atoms): 861 s on 16 vCPUs (AMD EPYC)."]}